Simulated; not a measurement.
{"formula": "MgVRu2", "space_group": "P4/mmm", "property": "relaxed structure and formation energy", "method": {"name": "r²SCAN", "program": "dft", "known_error": "On alloys and other crystals with few anions or none in our tests, it missed measured formation enthalpies by 0.05 eV per atom and volumes by 1.5% on average. Its competing phases and elements may have used any of our builds. Put on one zero, their energies agreed within 0.13 meV per atom in nine of ten, but about one magnetic run in fifty ended in another state."}, "notes": ["A learned potential took the relaxation's first steps, and DFT finished it. No distortion of lower symmetry was looked for, except any that an order of spins or orbitals brings, so the crystal may be unstable against one.", "The hull is built from a list of measured and predicted phases of these elements, in the same method. Most of those were relaxed by a learned potential and then loosely by DFT, which in a few left the potential's cell as it was.", "In our tests the cohesive energies of 22 transition metals missed by 0.4 eV per atom on average, and a compound carries its elements' errors in proportion.", "The states at the Fermi level are averaged over about 0.1 eV.", "The formation energy is relative to hcp Mg, bcc V and hcp Ru."], "structure": {"cell": {"a": 2.998, "c": 6.261}, "sites": [["Mg", "1a", 0, 0, 0], ["V", "1b", 0, 0, 0.5], ["Ru", "2h", 0.5, 0.5, 0.2733]], "relaxed_in": "r²SCAN", "before_relaxation": {"source": "a calculated one from the Alexandria database", "space_group": "P4/mmm", "cell": {"a": 3.022, "c": 6.307}, "sites": [["Mg", "1a", 0, 0, 0], ["V", "1b", 0, 0, 0.5], ["Ru", "2h", 0.5, 0.5, 0.2725]]}}, "values": {"formation_energy_eV_per_atom": -0.273, "energy_above_hull_meV_per_atom": 27, "cohesive_energy_eV_per_atom": 5.02, "band_gap_eV": 0.0, "states_at_fermi_level_per_eV_per_atom": 0.62, "unenhanced_sommerfeld_coefficient_mJ_per_K2_per_mol_of_atoms": 1.46, "density_g_per_cm3": 8.18, "volume_Å3_per_atom": 14.07, "magnetic_order": "none", "dimensions_of_bonding": 3, "is_polar": false, "nearest_neighbours_Å": {"V–Ru": 2.55, "Mg–Ru": 2.72}, "neighbours": {"Mg": "8 Ru at 2.72 Å and 4 Mg at 3.00 Å", "V": "8 Ru at 2.55 Å and 4 V at 3.00 Å", "Ru": "4 V at 2.55 Å, 4 Mg at 2.72 Å and 5 Ru (1 at 2.84 and 4 at 3.00 Å)"}, "shortest_distances_of_other_pairs_Å": {"Mg–V": 3.13}, "lowest_mixture_of_other_formulas": [{"formula": "MgV2Ru3", "space_group": "P4/mmm", "share_of_atoms": 0.75, "formation_energy_eV_per_atom": -0.361, "structure_is_from": "OQMD"}, {"formula": "Mg3Ru2", "space_group": "P4_132", "share_of_atoms": 0.208, "formation_energy_eV_per_atom": -0.138, "structure_is_from": "the Materials Project"}, {"formula": "Ru", "share_of_atoms": 0.042}], "energy_above_that_mixture_meV_per_atom": 27}, "notes_on_the_results": {"notes": ["Another structure of this formula, one from the Materials Project in space group Fm-3m, lies 63 meV per atom above the crystal.", "No lower state came from starting with parallel spins."]}, "run_times": {"relaxation_and_ground_state": ["The learned potential PET-OMat, first guess at the structure, which DFT may not use (4 atoms): 8 s on 4 vCPUs (Intel Xeon).", "r²SCAN single point, 4 runs (4 atoms): from 4 s (576 k-points, light settings) to 8 s (576 k-points, spin-polarised, light settings) on 4 vCPUs (AMD EPYC), summing to 24 s.", "r²SCAN relaxation (4 atoms, 648 k-points, 8 steps): 10 s on 4 vCPUs (AMD EPYC).", "r²SCAN relaxation (4 atoms, 3,584 k-points, 5 steps): 9 s on 16 vCPUs (AMD EPYC).", "r²SCAN single point with band energies (4 atoms, 810 k-points, bands at 325 k-points): 9 s on 4 vCPUs (AMD EPYC).", "Together these used 5.8 vCPU-minutes."]}}